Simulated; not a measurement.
{"formula": "MgRh2Si2", "space_group": "I4/mmm", "property": "band gap", "method": {"name": "HSE06, without phonons or spin–orbit coupling", "program": "dft", "known_error": "In our tests HSE06 closed several narrow gaps, of up to 0.3 eV, and an optical one of 0.75 eV. A zero can also be false where the real crystal has a lower symmetry."}, "values": {"band_gap_eV": 0.0}, "structure": {"cell": {"a": 4.02, "c": 9.619}, "sites": [["Mg", "2a", 0, 0, 0], ["Rh", "4d", 0, 0.5, 0.25], ["Si", "4e", 0, 0, 0.3781]], "relaxed_in": "r²SCAN", "starting_structure": "a calculated one from the Alexandria database"}, "ground_state": {"method": "r²SCAN", "program": "dft", "energy_above_hull_meV_per_atom": 33, "band_gap_eV": 0.0, "magnetic_order": "none"}, "run_times": {"this_property": ["HSE06 single point with band energies (5 atoms, 243 k-points, bands at 8 k-points): 13 s on 16 vCPUs (AMD EPYC)."]}}